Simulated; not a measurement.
{"formula": "BaSrSn2Se4", "space_group": "P2/m", "property": "refractive index and optical absorption", "method": {"name": "r²SCAN+rVV10 by independent particles, moved to HSE06's gap, without excitons, local fields, phonons or spin–orbit coupling", "program": "dft", "known_error": "In our tests on 54 crystals with direct gaps over 1.2 eV, it missed the refractive index measured below the gap by 3% on average, while Abbe numbers were about a quarter too high, and absorption near the edge was often only half the measured."}, "notes": ["The onsets share the error of HSE06's gap. In our tests on 150 semiconductors to which it gave 1 to 4 eV, HSE06 missed the measured gap by 0.3 eV on average, and was up to about 1 eV too narrow in ionic ones.", "Coordinates of k are in the reciprocal axes of the conventional cell.", "The remaining notes are on the crystal's structure and ground state.", "The gap in r²SCAN+rVV10 is typically 20 to 30% too narrow, by our tests."], "caution": "Some of these results are doubtful; see the notes after them.", "structure": {"cell": {"a": 7.642, "b": 4.406, "c": 7.652, "beta": 109.38}, "sites": [["Ba", "1a", 0, 0, 0], ["Sr", "1e", 0.5, 0.5, 0], ["Sn", "1f", 0, 0.5, 0.5], ["Sn", "1g", 0.5, 0, 0.5], ["Se", "2m", 0.2537, 0, 0.74], ["Se", "2n", 0.2622, 0.5, 0.2644]], "relaxed_in": "r²SCAN+rVV10", "starting_structure": "a calculated one from the Alexandria database"}, "values": {"refractive_index_at_long_wavelengths": 2.92, "electronic_permittivity": 8.5, "refractive_index_at_589_nm": 3.38, "refractive_index_at_589_nm_by_polarisation": {"perpendicular to the ab plane": 3.29, "along b": 3.42, "along a": 3.44}, "birefringence_at_long_wavelengths": 0.09, "birefringence_at_589_nm": 0.156, "abbe_number": null, "onset_of_direct_absorption_at_1_per_μm_eV": 2.06, "onset_above_band_gap_eV": 0.5, "onset_of_direct_absorption_at_10_per_μm_eV": 2.72, "direct_absorption_at_589_nm_per_μm": 1.2, "efficiency_of_an_ideal_solar_cell_0.5_μm_thick_by_direct_absorption_percent": 19.1}, "ground_state": {"method": "r²SCAN+rVV10", "program": "dft", "energy_above_hull_meV_per_atom": 104, "magnetic_order": "none"}, "notes_on_the_results": {"notes": ["Every transition is moved up by 0.30 eV, which makes the least direct gap 1.55 eV, as in HSE06. That is also its band gap.", "The transition across r²SCAN+rVV10's least direct gap, at the zone-boundary point k = (0, 0, 0.5), is weak: its Kane energy 2|p|²/m is 0.52 eV, as a mean over polarisations. The first transition at that point whose mean Kane energy is 1 eV or more lies 1.17 eV higher.", "Direct absorption that is under 1 per μm, but can still matter in a thick piece, begins at the least direct gap of 1.55 eV.", "Some polarisation reaches 1 per μm at 1.88 eV, and at 2.15 eV all of them do, a spread of 0.27 eV. The first polarisation lies nearly perpendicular to the ab plane and the last along b, 90° apart.", "Up to 9 eV, the mean ε₂, smoothed by 0.1 eV, has a peak of 20 at 4.4 eV.", "Light of 589 nm lies above the direct gap, so the index there is the real part of a complex one, which we haven't tested and which can change fast with the wavelength. The mean index rises by 0.3951 from 656 to 486 nm, for an Abbe number of 6.0, which doesn't count, since the crystal absorbs at or near those wavelengths.", "Sunlight (AM1.5G) offers 27.1 mA/cm² above the band gap of 1.55 eV, of which a film 500 nm thick on a mirror, with no reflection at its front, absorbs 16.7. With only the radiative loss of a perfect absorber with that gap, a film's efficiency would be 19.1%.", "Spin–orbit coupling, which is left out, narrows the least direct gap by 0.05 eV, and may move the onsets by as much."]}, "run_times": {"this_property": ["HSE06 single point with band energies (8 atoms, 54 k-points, bands at 6 k-points): 21 s on 16 vCPUs (AMD EPYC).", "r²SCAN+rVV10 single point with independent-particle optics (8 atoms, 80 k-points, 109 bands, k·p interpolation between the k-points): 78 s on 4 vCPUs (AMD EPYC).", "r²SCAN+rVV10 single point with independent-particle optics (8 atoms, 80 k-points, 1 k-point for the optics, 24 empty bands): 29 s on 4 vCPUs (AMD EPYC).", "Together these used 13 vCPU-minutes."]}}